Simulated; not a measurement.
{"formula": "AgZrSi2O7", "space_group": "C2", "property": "altermagnetism and spin splitting", "method": {"name": "r²SCAN", "program": "dft", "known_error": "Its classing of a given order agreed with a second analysis for all 137 antiferromagnets in our tests, so it is as sure as the calculated order and structure."}, "notes": ["These values belong to the calculated collinear order, which may well not be the real one, and another order would have others.", "The remaining notes are on the crystal's structure and ground state.", "r²SCAN can choose the wrong magnetic order, or give one to a crystal that really has none."], "caution": "The crystal's structure or ground state is in some doubt; see the notes after the results.", "structure": {"cell": {"a": 6.837, "b": 8.579, "c": 4.77, "beta": 103.77}, "sites": [["Ag", "2a", 0, 0, 0], ["Zr", "2a", 0, 0.6168, 0], ["Si", "4c", 0.2041, 0.2903, 0.4141], ["O", "2b", 0, 0.2321, 0.5], ["O", "4c", 0.1214, 0.8015, 0.2866], ["O", "4c", 0.1718, 0.4559, 0.251], ["O", "4c", 0.2463, 0.6535, 0.7999]], "relaxed_in": "r²SCAN", "starting_structure": "a calculated one from the Open Quantum Materials Database"}, "values": {"is_altermagnet": false, "largest_spin_moment_within_a_sphere_μB": 0.47}, "ground_state": {"method": "r²SCAN", "program": "dft", "energy_above_hull_meV_per_atom": 72, "magnetic_order": "antiferromagnetic"}, "notes_on_the_results": {"notes": ["In the calculated order, spins are parallel out to 4.77 Å, and opposed in all of the Ag–Ag pairs at 5.49 Å and in all at 6.71 Å. The real crystal's pattern can be another.", "It isn't an altermagnet, since a translation takes one spin's atoms to the other's, which makes the two spins' bands the same at every k-point. None of the orders that were searched is one.", "The remaining notes are on the crystal's structure and ground state.", "Without a U, the gap in r²SCAN of a compound with moments on an open d shell can be several times too narrow."]}}